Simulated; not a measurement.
{"formula": "La3Mo4O16F", "space_group": "P-1", "property": "point defect", "of": {"defect": "O vacancy", "site": ["O", "2i", 0.4505, 0.8272, 0.0001]}, "method": {"name": "DD-RSH-CAM supercell at one k-point, with the atoms held where r²SCAN left them after a search in PBEsol, and corrected for its size", "program": "VASP 6.6.1, with our DFT code for the band gap and the permittivities, and pydefect 0.10.1 for the correction", "known_error": "Seven anion vacancies' levels were 0.2 eV from measured ones on average."}, "notes": ["VASP then ran DD-RSH-CAM on three of the defect's structures and on the perfect cell, with the atoms held. Those are the states that were stable in r²SCAN or might become so, and the hybrid hasn't tested any other charge. The valence-band top is the perfect cell's highest level, moved by r²SCAN's step from its k-point to the true top, and the gap of 6.8 eV is DD-RSH-CAM's by our DFT code. DD-RSH-CAM's share of exact exchange falls from 100% at short range to 27% at long range, which is the inverse of the crystal's electronic permittivity, and is half way between at 0.4 Å. Where a band edge is made of d levels whose shell isn't full, DD-RSH-CAM's gap can be far too wide: by 1 to 3 eV in the monoxides from MnO to NiO (Liu et al., 2020, J. Phys.: Condens. Matter 32, 015502). In our tests it is 0.7 eV too wide in TiO₂, whose shell is empty, and in LiCoO₂, whose cobalt has no moment, it is 6.5 eV where HSE06 gives 4.2.", "Only the nearest neighbours are listed, so longer bonds may be left out.", "The remaining notes are on the crystal's structure and ground state.", "In a wide-gap oxide of Ti, V, Nb, Ta, Mo or W, the gap in r²SCAN is typically 0 to 15% below the measured edge of absorption, by our tests."], "caution": "Some of these results are doubtful; see the notes after them.", "structure": {"cell": {"a": 7.255, "b": 7.461, "c": 14.74, "alpha": 102.36, "beta": 101.33, "gamma": 100.24}, "sites": [["La", "2i", 0.1085, 0.1643, 0.2389], ["La", "2i", 0.2162, 0.7206, 0.3774], ["La", "2i", 0.2797, 0.6555, 0.1052], ["Mo", "2i", 0.1603, 0.4255, 0.8309], ["Mo", "2i", 0.2286, 0.2598, 0.4883], ["Mo", "2i", 0.3089, 0.0918, 0.015], ["Mo", "2i", 0.4003, 0.9246, 0.6715], ["O", "2i", 0.0291, 0.7859, 0.2139], ["O", "2i", 0.0697, 0.2275, 0.5616], ["O", "2i", 0.0915, 0.5448, 0.9321], ["O", "2i", 0.1249, 0.543, 0.7412], ["O", "2i", 0.1429, 0.9613, 0.9081], ["O", "2i", 0.164, 0.4168, 0.4186], ["O", "2i", 0.191, 0.9176, 0.7151], ["O", "2i", 0.2086, 0.0572, 0.3921], ["O", "2i", 0.24, 0.3051, 0.0436], ["O", "2i", 0.2631, 0.9957, 0.1141], ["O", "2i", 0.3346, 0.8928, 0.5466], ["O", "2i", 0.3951, 0.388, 0.8611], ["O", "2i", 0.4349, 0.8498, 0.2765], ["O", "2i", 0.4505, 0.8272, 0.0001], ["O", "2i", 0.4635, 0.3375, 0.5595], ["O", "2i", 0.4752, 0.2444, 0.3], ["F", "2i", 0.2317, 0.4854, 0.2309]], "relaxed_in": "r²SCAN", "starting_structure": "a calculated one from the Materials Project"}, "values": {"host_band_gap_eV": 6.76, "stable_charges": [2, 1, 0], "further_charges_may_be_stable": true, "transition_levels": [{"charges": "+2/+1", "above_valence_band_eV": 4.47, "below_conduction_band_eV": 2.29}, {"charges": "+1/0", "above_valence_band_eV": 4.98, "below_conduction_band_eV": 1.78}]}, "ground_state": {"method": "r²SCAN", "program": "our DFT code", "energy_above_hull_meV_per_atom": 8, "magnetic_order": "none"}, "notes_on_the_results": {"notes": ["Charges from +2 to 0 were calculated, in a supercell of 96 atoms whose images lie 9.4 Å apart. There, at one mean-value k-point, away from Γ, VASP relaxed seven defect structures with PBEsol, and then, with r²SCAN, the best at each charge that the defect held. A relaxation stops, often at its first step in the second functional, once it is predicted to gain under 4 meV more in the first or 8 meV in the second, and that gain is counted. One that runs out of steps may have up to 50 meV left. The size correction (after Kumagai and Oba) uses a static permittivity of 11.8 to 14.1 by axis. Of two sites it is on the one that is lowest at a charge of +2, by 0.03 eV in PBEsol. Its other charges were started only there, and on another site its levels may differ. Of the 16 sites that O has, only three were calculated.", "As the Fermi level rises through the gap, the defect's charge goes from +2 to +1, then 0. (+2/+1) lies 4.47 eV above the valence-band top and 2.29 eV below the conduction-band bottom. (+1/0) lies 4.98 eV above the valence-band top and 1.78 eV below the conduction-band bottom. No negative state was found to be stable in the gap.", "Counting from the valence-band top, the study from r²SCAN's energies, in HSE06's gap of 5.1 eV, has (+2/+1) at 3.40 eV; (+1/0) at 3.59 eV. That puts (+2/+1) 1.69 eV and (+1/0) 1.50 eV below HSE06's conduction-band bottom.", "At a charge of +2, its nearest Mo (at first 1.81 Å away) moves about 0.35 Å outwards. At a charge of +1, with one unpaired electron and 79% of the atoms' spin on two Mo, one O atom nearby moves 1.2 Å, to lie between two empty sites, and then has 2 Mo at 1.85 to 1.88 Å. At a charge of 0, its nearest Mo (at first 1.81 Å away) moves by under 0.05 Å on average.", "At a charge of +1, DD-RSH-CAM leaves a force of 1.1 eV/Å, net of any in the perfect cell, on an atom, so that state might gain up to some tenths of an eV by relaxing.", "It didn't settle on every site, so a lower one may have been missed. No run was made at a negative charge, since the search stops where PBEsol shows no level of the defect's own for more electrons, so such a state isn't ruled out."]}, "run_times": {"this_property": ["Our DFT code, r²SCAN DFPT permittivity and Born charges with their ground state (48 atoms, 18 k-points, further k-points of its own for the field's response): 61 s on 16 vCPUs (AMD EPYC).", "Our DFT code, RPA@r²SCAN dielectric matrix at one q-point with its ground state (48 atoms, 2 k-points, 3,103 empty bands, 100 eV screening cutoff): 6.6 min on 16 vCPUs (AMD EPYC).", "Our DFT code, DD-RSH-CAM single point (48 atoms, 8 k-points): 4.2 min on 32 vCPUs (AMD EPYC).", "Our DFT code, DD-RSH-CAM's screened stand-in single point with band energies (48 atoms, 8 k-points, bands at 5 k-points): 8.0 min on 32 vCPUs (AMD EPYC).", "Our DFT code, r²SCAN single point (48 atoms, 18 k-points): 17 s on 16 vCPUs (AMD EPYC).", "Our DFT code, HSE06 single point with band energies (48 atoms, 8 k-points, bands at 5 k-points): 8.1 min on 32 vCPUs (AMD EPYC).", "Our DFT code, r²SCAN single point with band energies (48 atoms, 32 k-points, bands at 4 k-points): 11 s on 16 vCPUs (AMD EPYC).", "Our DFT code, r²SCAN DFPT Γ-point phonons, permittivity and Born charges with their ground state (48 atoms, 18 k-points, further k-points of its own for the field's response): 5.0 min on 16 vCPUs (AMD EPYC).", "pydefect, finite-size charge corrections, 9 runs: 2 to 4 s each on 4 vCPUs (AMD EPYC), summing to 27 s.", "Its runs, timed or not, include those on the perfect crystal, and the semilocal search for the defect's structures."]}}